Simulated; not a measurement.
{"formula": "NbMnNiPt", "space_group": "Pmmm", "property": "plasma frequency and Fermi velocity", "method": {"name": "r²SCAN", "program": "The DFT code and BoltzTraP2 26.3.1", "known_error": "In our tests on 28 metals, its plasma frequencies missed the measured ones by 13% in the median and were mostly too high, most of all in the magnets Fe and FeSn, at 1.7 and 2.6 times the measured."}, "notes": ["BoltzTraP2 interpolated the bands from 559 irreducible k-points. The sums over the Fermi surface are at 300 K, without spin–orbit coupling. The plasma frequency is Drude's, unscreened. All electrons are taken to have one mean free path λ, which isn't calculated. Correlations that make electrons heavier are left out.", "These are the figures of the magnetic order that is given, and can change much with that order.", "The remaining notes are on the crystal's structure and ground state.", "r²SCAN can give a metal moments that are too large, or that the real one lacks, and can choose the wrong order."], "values": {"plasma_frequency_eV": 3.9, "rms_fermi_velocity_1e5_m_per_s": 5.21, "resistivity_times_mean_free_path_1e-16_ohm_m2": 19.0, "lowest_plasma_frequency_eV": 3.43, "highest_plasma_frequency_eV": 4.26, "resistivity_times_mean_free_path_along_best_axis_1e-16_ohm_m2": 17.1, "resistivity_times_mean_free_path_along_worst_axis_1e-16_ohm_m2": 24.2, "spin_polarisation_of_current_percent": -56}, "structure": {"cell": {"a": 3.71, "b": 3.846, "c": 3.913}, "sites": [["Nb", "1a", 0, 0, 0], ["Mn", "1f", 0.5, 0.5, 0], ["Ni", "1d", 0.5, 0, 0.5], ["Pt", "1g", 0, 0.5, 0.5]], "relaxed_in": "r²SCAN", "starting_structure": "a calculated one from the Alexandria database"}, "ground_state": {"method": "r²SCAN", "program": "dft", "energy_above_hull_meV_per_atom": 95, "magnetic_order": "ferrimagnetic"}, "notes_on_the_results": {"notes": ["The plasma frequency is 4.26 eV along c, 3.97 along b and 3.43 along a, with a root mean square of 3.90.", "The resistivity times λ is 17.1 × 10⁻¹⁶ Ω m² along b, 17.1 along c and 24.2 along a, with a harmonic mean of 19.0.", "The mean plasma frequency is 1.83 eV for the majority spin and 3.44 eV for the minority spin, which add in squares. In these sums the two spins have 0.02 and 0.28 states per eV and atom, with root-mean-square velocities of 9.69 and 4.76 × 10⁵ m/s. With one relaxation time, the current's spin polarisation is 56%, in favour of the minority spin."]}, "run_times": {"this_property": ["r²SCAN single point with band energies, 3 runs (4 atoms, 3,744 k-points, spin-polarised): from 15 s (bands at 225 k-points) to 16 s (bands at 320 k-points) on 16 vCPUs (AMD EPYC), summing to 47 s.", "BoltzTraP2, band interpolation and Boltzmann transport, 2 runs (4 atoms, 11 bands): 19 s (225 irreducible k-points) and 19 s (559 irreducible k-points) on 4 vCPUs (Intel Xeon).", "Together these used 15 vCPU-minutes."]}}